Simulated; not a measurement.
{"series": "O going under CoSi₂(110)", "what_changes": "the coverage", "about": "These values are gathered from the members' own records, and the series may have further members that aren't given here. A pair of members is compared in the methods that have both. The methods disagree on it if two put it in opposite orders, each by more than any stated margin, and it's otherwise too close to tell if one is within that margin. Signs are counted likewise. A percentage is null where the mean size is within the margin. Agreement between methods doesn't show that they're right.", "quantities": [{"quantity": "the shallow state's energy over that on the face, in eV", "methods_and_checks": ["Plane-wave PAW DFT in VASP 6.6.1, with its usual datasets at 450 eV. rev-vdW-DF2 made the structures, from the proposals of the learned potential PET-MAD. RPBE, BEEF-vdW and r²SCAN+rVV10 are single points on those, with all lengths scaled to each one's own lattice. The face is an ideal one, in a small cell with no other defect, and energies are electronic unless they say otherwise. The shallow zone is the first 2 to 3 Å under the face, and the deep one the next as many. The values are for one atom going under, while any others stay on the face. Our check against measurements, mostly quoted ones, had only lone atoms in pure metals, with no halogen and only two on a lattice site. It added the interstitials' zero-point energies. For the deepest H's energy against the enthalpy of solution in the bulk, in 14 cases (H), rev-vdW-DF2 was off by a mean 0.11 eV (24% of their mean size), and by 21% in the changes between them, which met our mark. The first figure is 42% in RPBE, 52% in BEEF-vdW and 23% in r²SCAN+rVV10. For the face's state against the deepest, beside the enthalpy of segregation, in 15 cases (C, S, Si and H), rev-vdW-DF2 was off by a mean 0.29 eV (23% of their mean size), and by 56% in the changes between them, which missed our mark. The first figure is 25% in RPBE, 25% in BEEF-vdW and 30% in r²SCAN+rVV10. Those on a lattice site were off by 0.70 eV (50%) and 0.75 eV (79%), against measurements that we had marked beforehand as weak. For the barriers against measured ones, most of which are of diffusion in the bulk and were set beside the inner hop's, in 15 cases (C, H, N and O), rev-vdW-DF2 was off by a mean 0.24 eV (18% of their mean size), and by 34% in the changes between them, which missed our mark. The first figure is 17% in RPBE, 19% in BEEF-vdW and 19% in r²SCAN+rVV10."], "members": [{"member": "1.2 on each nm²", "note": "The top before the shallow state may be too high, as another route couldn't be settled in DFT. Its proposed saddle didn't converge.", "rev-vdW-DF2": 2.54, "RPBE": 2.79, "BEEF-vdW": 2.73, "r²SCAN+rVV10": 2.72}, {"member": "4.9 on each nm²", "note": "The shallow state has a whole plane of the film shifted sideways by 0.4 Å, so its energy may depend on the slab's size.", "rev-vdW-DF2": 2.16, "RPBE": 2.45, "BEEF-vdW": 2.28, "r²SCAN+rVV10": 2.24}, {"member": "9.9 on each nm²", "note": "The shallow state isn't the lowest that was found. A structure with one of the film's atoms moved by over 1.5 Å lies 0.29 eV lower, in rev-vdW-DF2 on the structures' mesh, and such structures weren't sought for themselves. The top before the shallow state has a minimum on its inner side that lies 0.29 eV under that side's state, so the barrier from there is that much higher.", "rev-vdW-DF2": 0.92, "RPBE": 1.19, "BEEF-vdW": 1.04, "r²SCAN+rVV10": 1.08}], "agreement": {"margin": 0.05, "all methods": {"on_each_member's_sign": {"agree": 3, "disagree": 0}, "on_each_pair's_order": {"agree": 3, "disagree": 0}}, "RPBE against rev-vdW-DF2": {"on_each_member's_sign": {"agree": 3, "disagree": 0}, "on_each_pair's_order": {"agree": 3, "disagree": 0}, "mean_difference": 0.27, "mean_absolute_difference_as_percent_of_the_mean_size": 14.4, "mean_absolute_difference_in_changes_between_members_as_percent_of_their_mean_size": 2.5}, "BEEF-vdW against rev-vdW-DF2": {"on_each_member's_sign": {"agree": 3, "disagree": 0}, "on_each_pair's_order": {"agree": 3, "disagree": 0}, "mean_difference": 0.143, "mean_absolute_difference_as_percent_of_the_mean_size": 7.7, "mean_absolute_difference_in_changes_between_members_as_percent_of_their_mean_size": 4.3}, "r²SCAN+rVV10 against rev-vdW-DF2": {"on_each_member's_sign": {"agree": 3, "disagree": 0}, "on_each_pair's_order": {"agree": 3, "disagree": 0}, "mean_difference": 0.14, "mean_absolute_difference_as_percent_of_the_mean_size": 7.5, "mean_absolute_difference_in_changes_between_members_as_percent_of_their_mean_size": 6.2}}}, {"quantity": "the deep state's energy over that on the face, in eV", "methods_and_checks": ["Plane-wave PAW DFT in VASP 6.6.1, with its usual datasets at 450 eV. rev-vdW-DF2 made the structures, from the proposals of the learned potential PET-MAD. RPBE, BEEF-vdW and r²SCAN+rVV10 are single points on those, with all lengths scaled to each one's own lattice. The face is an ideal one, in a small cell with no other defect, and energies are electronic unless they say otherwise. The shallow zone is the first 2 to 3 Å under the face, and the deep one the next as many. The values are for one atom going under, while any others stay on the face. Our check against measurements, mostly quoted ones, had only lone atoms in pure metals, with no halogen and only two on a lattice site. It added the interstitials' zero-point energies. For the deepest H's energy against the enthalpy of solution in the bulk, in 14 cases (H), rev-vdW-DF2 was off by a mean 0.11 eV (24% of their mean size), and by 21% in the changes between them, which met our mark. The first figure is 42% in RPBE, 52% in BEEF-vdW and 23% in r²SCAN+rVV10. For the face's state against the deepest, beside the enthalpy of segregation, in 15 cases (C, S, Si and H), rev-vdW-DF2 was off by a mean 0.29 eV (23% of their mean size), and by 56% in the changes between them, which missed our mark. The first figure is 25% in RPBE, 25% in BEEF-vdW and 30% in r²SCAN+rVV10. Those on a lattice site were off by 0.70 eV (50%) and 0.75 eV (79%), against measurements that we had marked beforehand as weak. For the barriers against measured ones, most of which are of diffusion in the bulk and were set beside the inner hop's, in 15 cases (C, H, N and O), rev-vdW-DF2 was off by a mean 0.24 eV (18% of their mean size), and by 34% in the changes between them, which missed our mark. The first figure is 17% in RPBE, 19% in BEEF-vdW and 19% in r²SCAN+rVV10."], "members": [{"member": "1.2 on each nm²", "note": "The top before the shallow state may be too high, as another route couldn't be settled in DFT. Its proposed saddle didn't converge.", "rev-vdW-DF2": 2.41, "RPBE": 2.6, "BEEF-vdW": 2.54, "r²SCAN+rVV10": 2.66}, {"member": "4.9 on each nm²", "note": "The shallow state has a whole plane of the film shifted sideways by 0.4 Å, so its energy may depend on the slab's size.", "rev-vdW-DF2": 2.23, "RPBE": 2.47, "BEEF-vdW": 2.42, "r²SCAN+rVV10": 2.33}, {"member": "9.9 on each nm²", "note": "The shallow state isn't the lowest that was found. A structure with one of the film's atoms moved by over 1.5 Å lies 0.29 eV lower, in rev-vdW-DF2 on the structures' mesh, and such structures weren't sought for themselves. The top before the shallow state has a minimum on its inner side that lies 0.29 eV under that side's state, so the barrier from there is that much higher.", "rev-vdW-DF2": 2.34, "RPBE": 2.61, "BEEF-vdW": 2.55, "r²SCAN+rVV10": 2.72}], "agreement": {"margin": 0.05, "all methods": {"on_each_member's_sign": {"agree": 3, "disagree": 0}, "on_each_pair's_order": {"agree": 2, "disagree": 1}}, "RPBE against rev-vdW-DF2": {"on_each_member's_sign": {"agree": 3, "disagree": 0}, "on_each_pair's_order": {"agree": 2, "disagree": 0, "too_close_to_tell": 1}, "mean_difference": 0.233, "mean_absolute_difference_as_percent_of_the_mean_size": 10.0, "mean_absolute_difference_in_changes_between_members_as_percent_of_their_mean_size": 44.4}, "BEEF-vdW against rev-vdW-DF2": {"on_each_member's_sign": {"agree": 3, "disagree": 0}, "on_each_pair's_order": {"agree": 2, "disagree": 0, "too_close_to_tell": 1}, "mean_difference": 0.177, "mean_absolute_difference_as_percent_of_the_mean_size": 7.6, "mean_absolute_difference_in_changes_between_members_as_percent_of_their_mean_size": 44.4}, "r²SCAN+rVV10 against rev-vdW-DF2": {"on_each_member's_sign": {"agree": 3, "disagree": 0}, "on_each_pair's_order": {"agree": 2, "disagree": 1}, "mean_difference": 0.243, "mean_absolute_difference_as_percent_of_the_mean_size": 10.5, "mean_absolute_difference_in_changes_between_members_as_percent_of_their_mean_size": 155.6}}}, {"quantity": "the barrier from the face to the shallow state, in eV", "methods_and_checks": ["Plane-wave PAW DFT in VASP 6.6.1, with its usual datasets at 450 eV. rev-vdW-DF2 made the structures, from the proposals of the learned potential PET-MAD. RPBE, BEEF-vdW and r²SCAN+rVV10 are single points on those, with all lengths scaled to each one's own lattice. The face is an ideal one, in a small cell with no other defect, and energies are electronic unless they say otherwise. The shallow zone is the first 2 to 3 Å under the face, and the deep one the next as many. The values are for one atom going under, while any others stay on the face. Our check against measurements, mostly quoted ones, had only lone atoms in pure metals, with no halogen and only two on a lattice site. It added the interstitials' zero-point energies. For the deepest H's energy against the enthalpy of solution in the bulk, in 14 cases (H), rev-vdW-DF2 was off by a mean 0.11 eV (24% of their mean size), and by 21% in the changes between them, which met our mark. The first figure is 42% in RPBE, 52% in BEEF-vdW and 23% in r²SCAN+rVV10. For the face's state against the deepest, beside the enthalpy of segregation, in 15 cases (C, S, Si and H), rev-vdW-DF2 was off by a mean 0.29 eV (23% of their mean size), and by 56% in the changes between them, which missed our mark. The first figure is 25% in RPBE, 25% in BEEF-vdW and 30% in r²SCAN+rVV10. Those on a lattice site were off by 0.70 eV (50%) and 0.75 eV (79%), against measurements that we had marked beforehand as weak. For the barriers against measured ones, most of which are of diffusion in the bulk and were set beside the inner hop's, in 15 cases (C, H, N and O), rev-vdW-DF2 was off by a mean 0.24 eV (18% of their mean size), and by 34% in the changes between them, which missed our mark. The first figure is 17% in RPBE, 19% in BEEF-vdW and 19% in r²SCAN+rVV10."], "members": [{"member": "1.2 on each nm²", "note": "The top before the shallow state may be too high, as another route couldn't be settled in DFT. Its proposed saddle didn't converge.", "rev-vdW-DF2": 3.23, "RPBE": 3.48, "BEEF-vdW": 3.42, "r²SCAN+rVV10": 3.62}, {"member": "4.9 on each nm²", "note": "The shallow state has a whole plane of the film shifted sideways by 0.4 Å, so its energy may depend on the slab's size.", "rev-vdW-DF2": 2.73, "RPBE": 3.01, "BEEF-vdW": 2.93, "r²SCAN+rVV10": 3.01}], "agreement": {"margin": 0.05, "all methods": {"on_each_member's_sign": {"agree": 2, "disagree": 0}, "on_each_pair's_order": {"agree": 1, "disagree": 0}}, "RPBE against rev-vdW-DF2": {"on_each_member's_sign": {"agree": 2, "disagree": 0}, "on_each_pair's_order": {"agree": 1, "disagree": 0}, "mean_difference": 0.265, "mean_absolute_difference_as_percent_of_the_mean_size": 8.9, "mean_absolute_difference_in_changes_between_members_as_percent_of_their_mean_size": 6.0}, "BEEF-vdW against rev-vdW-DF2": {"on_each_member's_sign": {"agree": 2, "disagree": 0}, "on_each_pair's_order": {"agree": 1, "disagree": 0}, "mean_difference": 0.195, "mean_absolute_difference_as_percent_of_the_mean_size": 6.5, "mean_absolute_difference_in_changes_between_members_as_percent_of_their_mean_size": 2.0}, "r²SCAN+rVV10 against rev-vdW-DF2": {"on_each_member's_sign": {"agree": 2, "disagree": 0}, "on_each_pair's_order": {"agree": 1, "disagree": 0}, "mean_difference": 0.335, "mean_absolute_difference_as_percent_of_the_mean_size": 11.2, "mean_absolute_difference_in_changes_between_members_as_percent_of_their_mean_size": 22.0}}}]}